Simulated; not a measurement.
{"formula": "CuInHfS4", "space_group": "Imma", "property": "lattice thermal conductivity", "of": {"temperature_K": 600}, "method": {"name": "the phonons' Boltzmann equation with three-phonon, four-phonon and isotope scattering, and wave-like tunnelling between branches, on forces from r²SCAN", "program": "The DFT code, phono3py 4.13 and FourPhonon 1.3, with our own scripts for the force constants", "known_error": "In our tests near 300 K, some in PBEsol, crystals that were too anharmonic for this method or had imaginary modes came out at 0.3 to 4 times the measured value."}, "notes": ["The crystal is taken as perfectly ordered, and any mixing of its elements on one kind of site, as in a solid solution, would usually lower the conductivity, and greatly if their masses differ widely.", "An element's sites are numbered in the order in which the structure lists them.", "Wavevectors q are in the reciprocal axes of the conventional cell.", "The values leave out spin–orbit coupling.", "The remaining notes are on the crystal's structure and ground state.", "r²SCAN puts Cu's and Ag's filled d levels too high, so such a compound's gap is typically 0.6 to 1.1 eV too narrow, and can close."], "caution": "Some of these results are doubtful; see the notes after them.", "structure": {"cell": {"a": 7.321, "b": 7.398, "c": 10.643}, "sites": [["Cu", "4e", 0, 0.25, 0.6203], ["In", "4a", 0, 0, 0], ["Hf", "4c", 0.25, 0.25, 0.25], ["S", "8h", 0, 0.0093, 0.2546], ["S", "8i", 0.2469, 0.25, 0.0085]], "relaxed_in": "r²SCAN", "starting_structure": "a calculated one from the Alexandria database"}, "values": {"conductivity_W_per_m_K": null}, "ground_state": {"method": "r²SCAN", "program": "dft", "energy_above_hull_meV_per_atom": 26, "magnetic_order": "none"}, "notes_on_the_results": {"notes": ["The conductivity isn't settled, since at 600 K the calculated widths of its phonons are on average 8.1% of their frequencies, and we trust this perturbation theory only up to 8%. The fitted force constants give no imaginary phonon.", "The solution itself came to 1.69 W/(m K), as a mean over directions. That and the figures below may be far off, and count as no values. In our tests, crystals that were too anharmonic mostly came out at 0.4 to 0.9 times their measured conductivities, but CuI at 4 times. The force constants were fitted to the forces in 100 randomly displaced supercells, with Born charges found by perturbation theory with r²SCAN.", "By direction, the solution came to 2.06 W/(m K) along a, 1.49 along b and 1.54 along c.", "The heat capacity is 1.97 MJ/(m³ K). In displacements as large as classical thermal motion's, the cubic forces are 29% of the harmonic ones. The strongest bonds set that figure, which says little of a loosely held atom. Over all the modes, most of which carry little heat, the phonons' widths are on average 8.1% of their frequencies. Four-phonon collisions make 23% of the scattering of those that carry the heat.", "Half of the heat is carried by phonons below 31 cm⁻¹, and nine tenths below 90, in a spectrum that reaches 369. Half is carried by free paths of over 47 nm, in modes that hold 0.25% of the heat capacity. Half is carried by phonons that are faster than 2.4 km/s, and half by those that live longer than 17 ps. These medians follow whichever modes still carry the heat, so more scattering can raise them.", "By frequency, in steps of 20 cm⁻¹ from zero, the shares of the heat are 26, 42, 14, 5, 4, 1, 1 and 1%, with 5% above 160. By branch, counted from the lowest at each wavevector, the first 6 carry 27, 36, 17, 2, 1 and 2%, and the other 36 together 16%.", "These are the 8 modes with the largest shares of the heat on this mesh of 630 wavevectors, each with its number of equivalent wavevectors, its frequency, speed and lifetime, and their joint share: branch 3 at q = (1/9, 0, 0), ×2, 26 cm⁻¹, 5.0 km/s, 46 ps, 5.5%; branch 2 at q = (1/9, 0, 0), ×2, 14 cm⁻¹, 2.7 km/s, 140 ps, 4.7%; branch 2 at q = (0, 0, 1/5), ×2, 17 cm⁻¹, 2.6 km/s, 93 ps, 4.0%; branch 1 at q = (0, 0, 1/5), ×2, 16 cm⁻¹, 2.5 km/s, 88 ps, 3.5%; branch 2 at q = (1/9, 1/7, 1/5), ×8, 28 cm⁻¹, 2.7 km/s, 26 ps, 3.4%; branch 1 at q = (1/9, 1/7, 0), ×4, 22 cm⁻¹, 2.5 km/s, 52 ps, 3.3%; branch 1 at q = (1/9, 0, 1/5), ×4, 20 cm⁻¹, 2.4 km/s, 53 ps, 3.1%; branch 2 at q = (0, 1/7, 0), ×2, 17 cm⁻¹, 2.6 km/s, 63 ps, 2.9%. The modes nearest Γ also stand for the longer waves that the mesh misses, so their shares, and those of the lowest frequencies, depend on the mesh. The four-phonon rates are sampled at random, so the lifetime and share of a mode that is scattered mostly that way can be far off.", "It would be 28% higher without four-phonon scattering, the same with one isotope of each element, and the same by relaxation times, which treat every collision as resisting the flow. Tunnelling between modes gives 16% of it, or 0.27 W/(m K), which is left out of the shares of the heat above. Our own correction for the longest sound waves, which phono3py's mesh samples poorly, gives 16% of the conductivity. In grains of 100 nm, whose walls scatter every phonon, it is 1.16 W/(m K), or 69% as much. That includes 0.28 W/(m K) of tunnelling, which was calculated again with the walls' scattering added to the modes' widths. Of the heat in those grains, tunnelling aside, half is carried below 38 cm⁻¹ and nine tenths below 129, and the lowest three branches carry 68%. With tunnelling, the conductivity within such a grain is 1.40 W/(m K) along a, 1.10 along b and 0.97 along c. Tunnelling isn't calculated again for the mean values without four-phonon scattering and with one isotope of each element, but is held at 0.27 W/(m K).", "By the fitted force constants, the lowest optical mode at Γ is 42 cm⁻¹, with 74% of its kinetic energy on In and 17% on Hf; and the lowest mode of the waves that double the cell, at q = (0, 1/2, 1/2), is 38 cm⁻¹, moving the atoms mostly along a, with 73% of its kinetic energy on Hf and 16% on S (12% on S1). Under 40 cm⁻¹ the fit can be off by tens of cm⁻¹, and can hide a weak instability. A mode can be low because its atoms are heavy, so these shares needn't show which atom is held most loosely.", "At 600 K its phonons are strongly damped. Heat then also shifts their frequencies, which is left out, and can change the value by a third or more.", "A separate calculation of its harmonic spectrum, by frozen waves, found no imaginary mode at its own wavevectors."]}, "run_times": {"this_property": ["Drawing of randomly displaced supercells: 1 s on 4 vCPUs (AMD EPYC).", "r²SCAN single point, 104 runs: from 7 s (42 atoms, 9 k-points) to 71 s (70 atoms, 18 k-points) on 16 vCPUs, summing to 36 min.", "r²SCAN DFPT permittivity and Born charges with their ground state (14 atoms, 5×5×5 k-mesh, 7×7×7 k-mesh for the density and further k-points of its own for the field's response): 2.4 min on 16 vCPUs (Intel Xeon).", "phono3py and FourPhonon, phonon Boltzmann transport with three-phonon scattering and randomly sampled four-phonon processes, after a fit of force constants to given forces (14 atoms, 630 three-phonon q-points): 4.2 min on 16 vCPUs (AMD EPYC).", "Together these used 11 vCPU-hours."]}}